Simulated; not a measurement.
{"formula": "In2Sn5", "space_group": "R-3m", "property": "plasma frequency and Fermi velocity", "method": {"name": "r²SCAN", "program": "The DFT code and BoltzTraP2 26.3.1", "known_error": "In our tests on 28 metals, its plasma frequencies missed the measured ones by 13% in the median and were mostly too high, most of all in the magnets Fe and FeSn, at 1.7 and 2.6 times the measured."}, "notes": ["BoltzTraP2 interpolated the bands from 5975 irreducible k-points. The sums over the Fermi surface are at 300 K, without spin–orbit coupling. The plasma frequency is Drude's, unscreened. All electrons are taken to have one mean free path λ, which isn't calculated. Correlations that make electrons heavier are left out.", "The remaining notes are on the crystal's structure and ground state.", "r²SCAN puts grey tin, the reference for Sn, about 0.1 eV per atom too far below white tin, the metal (against the real difference in Mehl et al., arXiv:2010.07168). So a metal's formation energy can be about 0.1 eV too high for each Sn atom, as our fit to measured intermetallics also finds, with a wide scatter. That changes its energy above the hull only where elemental Sn is a competing phase."], "values": {"plasma_frequency_eV": 9.02, "rms_fermi_velocity_1e5_m_per_s": 12.7, "resistivity_times_mean_free_path_1e-16_ohm_m2": 8.05, "lowest_plasma_frequency_eV": 8.53, "highest_plasma_frequency_eV": 9.25, "resistivity_times_mean_free_path_along_best_axis_1e-16_ohm_m2": 7.73, "resistivity_times_mean_free_path_along_worst_axis_1e-16_ohm_m2": 8.75}, "structure": {"cell": {"a": 5.339, "c": 22.969}, "sites": [["In", "6c", 0, 0, 0.1417], ["Sn", "3a", 0, 0, 0], ["Sn", "6c", 0, 0, 0.2848], ["Sn", "6c", 0, 0, 0.4248]], "relaxed_in": "r²SCAN", "starting_structure": "a calculated one from the Alexandria database"}, "ground_state": {"method": "r²SCAN", "program": "dft", "energy_above_hull_meV_per_atom": 179, "magnetic_order": "none"}, "notes_on_the_results": {"notes": ["The plasma frequency is 9.25 eV in the ab plane and 8.53 along c, with a root mean square of 9.02. On their own k-mesh, these sums have 0.52 states per eV and atom at the Fermi level.", "The resistivity times λ is 7.73 × 10⁻¹⁶ Ω m² in the ab plane and 8.75 along c, with a harmonic mean of 8.05."]}, "run_times": {"this_property": ["r²SCAN single point with band energies, 2 runs (7 atoms, 256 k-points): 12 s (bands at 48 k-points) and 18 s (bands at 132 k-points) on 4 vCPUs (AMD EPYC).", "r²SCAN single point with band energies, 11 runs (7 atoms, 256 k-points): from 7 s (bands at 320 k-points) to 33 s (bands at 2,233 k-points) on 16 vCPUs, summing to 3.1 min.", "BoltzTraP2, band interpolation and Boltzmann transport, 5 runs (7 atoms, 8 bands): from 16 s (48 irreducible k-points) to 60 s (2,233 irreducible k-points) on 4 vCPUs (AMD EPYC), summing to 2.5 min.", "BoltzTraP2, band interpolation and Boltzmann transport (7 atoms, 8 bands, 5,975 irreducible k-points): 2.9 min on 32 vCPUs (AMD EPYC).", "Together these used 2.6 vCPU-hours."]}}